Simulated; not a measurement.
{"formula": "CoZn15", "space_group": "P-6m2", "property": "orbital make-up of the electronic states", "method": {"name": "r²SCAN, with Löwdin's projections of the states", "program": "our DFT code", "known_error": "In our tests on 61 crystals, our DFT code and VASP agreed within 0.05 eV on a centre and 1 point on a share nine times in ten, but another choice of orbitals often changes a share by 10 to 60% of itself, and typically moves a centre by 0.1 eV, or by 0.3 for an early metal's d and 0.7 for a metal's p."}, "notes": ["Our DFT code projects the states on free atoms' orbitals, made orthogonal by Löwdin's method, and our own script averages over energy, so counts and shares are approximate.", "A shell's centre is the mean energy of the middle 80% of its filled states, over all its element's atoms, and its marks are the means around their 10% and 90% points. Its count includes its share of the bonds, so a formally empty shell has one too.", "In our tests against measurement (in arXiv:1505.05245 and arXiv:2007.11150), r²SCAN put the d states of Zn and Cd 1.6 to 3.2 eV too high.", "Energies are from the Fermi level, and states are counted down to −12 eV, or −17 for Zn 3d. A shell may have gaps between its marks, so its centre is a mean and needn't be a level. Weight in a distant band can pull a mark far out, and the centre too.", "Densities of states are of both spins, and are converged to about 5%, except beside narrow peaks and in dips. Those at the Fermi level are averaged over about 0.1 eV, so beside a steep edge they take in its tail.", "The remaining notes are on the crystal's structure and ground state.", "r²SCAN puts the magnetic metals Cr, Fe and Co too low in energy beside many of their compounds, so one that has been made can seem unstable, most of all where that element is among its competing phases.", "r²SCAN can give a metal moments that are too large, or that the real one lacks, and can choose the wrong order."], "caution": "Some of these results are doubtful; see the notes after them.", "structure": {"cell": {"a": 5.44, "c": 8.536}, "sites": [["Co", "1a", 0, 0, 0], ["Zn", "1b", 0, 0, 0.5], ["Zn", "2h", "1/3", "2/3", 0.2553], ["Zn", "3j", 0.4977, 0.5023, 0], ["Zn", "3k", 0.5022, 0.4978, 0.5], ["Zn", "6n", 0.8364, 0.1636, 0.2432]], "relaxed_in": "r²SCAN", "starting_structure": "a calculated one from the Alexandria database"}, "values": {"filled_shells": {"Co 3d": {"electrons_per_atom": 8.1, "centre_eV": -1.74, "lower_mark_eV": -3.2, "upper_mark_eV": -0.5}, "Zn 3d": {"electrons_per_atom": 10.0, "centre_eV": -8.07, "lower_mark_eV": -8.8, "upper_mark_eV": -7.4}}, "states_at_the_fermi_level_per_eV_per_atom": 0.22, "mean_states_per_eV_per_atom_in_ranges_from_the_fermi_level": {"−1.5 to 0 eV": 0.36, "−0.3 to 0 eV": 0.26, "0 to 0.3 eV": 0.23, "0 to 1.5 eV": 0.26}, "shares_at_the_fermi_level_percent": {"Co 3d": 31, "Zn 3d": 2, "the rest": 67}, "states_at_the_fermi_level_per_eV_per_atom_of_its_element": {"Co 3d": 1.11, "Zn 3d": 0.005}}, "ground_state": {"method": "r²SCAN", "program": "our DFT code", "energy_above_hull_meV_per_atom": 35, "magnetic_order": "ferromagnetic", "kind_of_order_is_decided_in_this_method": false}, "notes_on_the_results": {"notes": ["Within 1.5 eV of the Fermi level the density of states, per eV and atom and averaged over about 0.1 eV, is highest (0.49) at −1.40 eV. Within 1.5 eV of the Fermi level it is lowest (0.22) at the Fermi level.", "The rest of the states lies in shells that aren't named, such as most elements' outer s, or in no orbital, as between the atoms. At the Fermi level it is so large that the named shells are a poor description. Most metals' empty p shells aren't projected on, so their neighbours' counts and shares take in part of that weight.", "The remaining notes are on the crystal's structure and ground state.", "The magnetic order is undecided, since the lowest states are too close to rank with confidence."]}, "run_times": {"this_property": ["Our DFT code, r²SCAN single point with density of states (16 atoms, 256 k-points, 1,568-point k-mesh for the density of states, spin-polarised): 82 s on 16 vCPUs (AMD EPYC)."]}}